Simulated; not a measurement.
{"property": "hyperfine couplings of a paramagnetic defect, as ESR and ENDOR would see them", "host": "β-Ga₂O₃", "formula": "Ga2O3", "defect": "an interstitial O next to an interstitial O", "symbol": "O_i–O_i", "charge": 1, "spin_S": "1/2", "method": "Every coupling is calculated by DFT, and not measured, in the plane-wave PAW program VASP 6.6.1 (a patched build), with the tensors as in Szász, Hornos, Marsman and Gali (Phys. Rev. B 88, 075202). Each is under its method's name: the screened hybrid HSE06; DD-PBE0, an unscreened hybrid with a share of 1/ε∞ = 0.265 of exact exchange (with ε∞ from r²SCAN in our DFT code); the meta-GGA r²SCAN; or the GGA PBEsol. With less exact exchange a trapped carrier tends to spread further. The cell has 170 sites, on r²SCAN's lattice from our DFT code, with the Γ point alone, a cutoff of 405 eV and the PAW files Ga_d_GW and O. The starting structure and the spin came from an earlier search over sites, shapes and spins, in r²SCAN and HSE06 in our DFT code. HSE06 relaxed it at that spin, aiming at forces under 0.05 eV/Å. Each method was then made self-consistent at that one structure and spin, from HSE06's orbitals. The contact term includes VASP's perturbative term for the core's polarisation at O, which VASP finds with a GGA's potential in every method. It leaves out the frozen core's polarisation at Ga. The calculation is scalar-relativistic, with no spin–orbit coupling, and so has no g shift and no orbital term. It has no vibrations either. Nuclear spins, moments and abundances are from EasySpin's table, after Stone (IAEA INDC(NDS)-0658 and 0650).", "lab_check": "For nuclei other than transition-metal guests' own, the method passed its check against 73 measured couplings of 45 centres: HSE06's median error in a coupling's size was 7%, with 65 within 30%. DD-PBE0's was 7%, r²SCAN's 10% and PBEsol's 19%. HSE06's median error in 16 measured quadrupole couplings' sizes was 8%, and 58 of 71 centres had the point group of their source's model. Signs weren't checked, and many of the measured values were read from abstracts or from others' tables. Another 8 measured centres have no finished calculation.", "known_error": "In tests in HSE06 on a few centres, the largest coupling of the atom with the most spin changed by up to 7% in a cell twice as large (5 centres, in SiC, AlN, Si₃N₄ and HfO₂), by up to 3% with a higher cutoff and finer grids (9 centres), and by under 1% when relaxed further (10). In the first two of those tests, weaker couplings changed by up to 11% and 6%. All of those were at the Γ point. For five more centres in smaller cells of InGaZnO₄, In₂O₃ and ZnO, three of them at a mean-value point, the higher cutoff and finer grids changed none by over 4%. In narrower gaps the spin reaches further, and the errors are larger: for Se⁺ in Si, in PBEsol, 512 sites on a mesh changed the nearest Si's coupling by about 20%, and a weaker one by over a factor of two. Each PAW file was tested on a few small radicals or free ions, against all-electron X2C in PySCF in the same functional, with the coupling's operator by our own code. Each isotope below has VASP's error in a for the worst test with s-like spin, and for the worst with pure p or d spin, whose a comes from polarisation alone, where there was such a test. Those errors are percentages of the all-electron HSE06 value, and a positive one lies on the side away from zero. With p or d spin, much of r²SCAN's and PBEsol's difference from HSE06 in a is this error in the core's treatment, so b and the atoms' spins compare the functionals more fairly. The field gradients weren't tested in that way. Quadrupole couplings of B, Zn, Ga, Ge and In may be somewhat off. Searching 61 defects again, with three times the random moves, found a lower state at 7 of their 183 stable charges (4%).", "definitions": "Couplings are for H = S·A·I, with the state's whole spin S, and include the sign of the isotope's magnetic moment. The isotropic part a is the contact term. The axial part b is half of the dipolar principal value of largest size, so an axial tensor has a + 2b along its axis and a − b across it. At g = 2, 28.0 MHz splits a line by 1 mT. Vzz is the electric field gradient's principal value of largest size, and η is |Vxx − Vyy|/|Vzz|. In the methods other than HSE06, b and Vzz are from the principal values whose axes lie nearest to HSE06's. An atom's spin is the net spin, in electrons, of all the space that is nearer to it than to any other atom, so a vacancy's is shared among its neighbours. The parts by angular momentum are those within its PAW sphere, which misses much of a diffuse orbital and can take in some of a neighbour's. Places are in Å from the defect's middle. They and the axes are in the Cartesian frame of the primitive cell below. A small v is a vacancy.", "notes": ["In the search this charge was never the lowest, at any Fermi level in the gap, so it would be seen only out of equilibrium, as after light or irradiation."], "structure_in_HSE06": {"in_words": "One O lies 0.84 Å from a 3-fold site of O, with 1 O at 1.31 Å and 1 Ga at 2.02 Å. One O lies 0.93 Å from a 3-fold site of O, with 1 O at 1.43 Å and 1 Ga at 1.86 Å. Those two atoms are 2.53 Å apart. Of the host's other atoms, these have drawn apart: Ga–O from 1.94 to 2.87 Å.", "atoms_as_element_x_y_z_spin": ["O -0.26 -1.22 0.19 0.53", "O 0.26 1.22 -0.19 0.01", "O -0.49 -2.50 0.00 0.40", "O -0.89 1.11 0.66 0.01", "Ga -0.89 1.01 -1.64 0.00", "Ga -0.97 -0.40 1.88 0.00", "Ga -1.11 -2.09 -1.90 0.00", "O 2.12 2.56 -0.97 0.00", "O 1.04 -0.46 2.24 0.01", "O 2.08 -0.52 -0.94 0.01", "O -1.94 -0.50 -1.73 0.00", "Ga -0.93 2.71 1.66 0.00", "Ga 2.32 2.53 0.85 0.00"]}, "spin_on_all_atoms_by_element": {"HSE06": {"Ga": -0.01, "O": 1.01}, "DD-PBE0": {"Ga": -0.01, "O": 1.01}, "r²SCAN": {"Ga": -0.01, "O": 1.01}, "PBEsol": {"Ga": 0.0, "O": 1.0}}, "isotopes": {"¹⁷O": {"I": "5/2", "γ/2π_MHz/T": -5.774, "Q_barn": -0.0256, "natural_abundance_percent": 0.038, "tests_on_radicals": {"with s-like spin": {"all_electron_a_in_HSE06_MHz": -275, "VASP's_error_percent": {"HSE06": 3, "r²SCAN": 15, "PBEsol": 6}}, "with pure p spin": {"all_electron_a_in_HSE06_MHz": -58.8, "VASP's_error_percent": {"HSE06": 5, "r²SCAN": 69, "PBEsol": 19}}, "VASP's_error_in_b_in_HSE06_percent": 2}}, "⁶⁹Ga": {"I": "3/2", "γ/2π_MHz/T": 10.248, "Q_barn": 0.171, "natural_abundance_percent": 60.108, "tests_on_radicals": {"with s-like spin": {"all_electron_a_in_HSE06_MHz": 1783, "VASP's_error_percent": {"HSE06": -1, "r²SCAN": -3, "PBEsol": 0}}, "with pure p spin": {"all_electron_a_in_HSE06_MHz": -310, "VASP's_error_percent": {"HSE06": 22, "r²SCAN": 31, "PBEsol": 5}}, "VASP's_error_in_b_in_HSE06_percent": -2}}}, "about_the_shells": "No symmetry was imposed on the runs. The approximate point group has those of the crystal's operations that keep the nearby atoms within 0.07 Å (0.2 Å in a flexible network, if its bonds match), and the main spins and their couplings within 15%, in HSE06 or on a mesh if one was run. Spins and tensors are averaged over it, since the supercell and its k-point often have less symmetry than the defect. Where they split like nuclei by more than that, the group found is too low. A shell is the nuclei of one element that lie about as far from the defect's middle and whose principal values match within about 5% of the largest, by symmetry or by chance. Its values are their mean, and its place, neighbours and axis are those of one of them. Only the defect's own atoms, those with the most spin and the most strongly coupled are given, and none that lies nearly as close to the defect's image in the next cell. The values are for one frozen structure, whose spin can be gathered on fewer atoms than ESR finds. A real centre that hops or tunnels between like distortions shows their average, and one on another of the host's sites may differ.", "approximate_point_group": "C1", "shells": [{"nucleus": "¹⁷O", "count": 1, "role": "the defect's own and the one with the most spin in HSE06", "place_Å": "-0.26 -1.22 0.19", "neighbours": "1 O at 1.31 Å and 1 Ga at 2.02 Å", "spin_on_each_atom": {"HSE06": 0.529, "DD-PBE0": 0.533, "r²SCAN": 0.486, "PBEsol": 0.44}, "spin_in_its_sphere_in_HSE06": {"s": 0.009, "p": 0.45}, "isotropic_a_MHz": {"HSE06": -48.0, "DD-PBE0": -48.8, "r²SCAN": -70.2, "PBEsol": -23.4}, "core's_part_of_a_in_HSE06_MHz": 78.7, "axial_b_MHz": {"HSE06": -95.1, "DD-PBE0": -95.9, "r²SCAN": -88.2, "PBEsol": -77.0}, "principal_values_in_HSE06_MHz": [-238, 48.9, 45.5], "axis_of_b_in_HSE06": "0.98 -0.16 0.11", "quadrupole_coupling_eQVzz/h_MHz": {"HSE06": 15.1, "DD-PBE0": 15.2, "r²SCAN": 14.5, "PBEsol": 13.3}, "η_in_HSE06": 0.86}, {"nucleus": "¹⁷O", "count": 1, "role": "the defect's own", "place_Å": "0.26 1.22 -0.19", "from_the_nearest_atom_with_the_most_spin_Å": 2.53, "neighbours": "1 O at 1.43 Å and 1 Ga at 1.86 Å", "spin_on_each_atom": {"HSE06": 0.006, "DD-PBE0": 0.005, "r²SCAN": 0.025, "PBEsol": 0.048}, "spin_in_its_sphere_in_HSE06": {"p": 0.006}, "isotropic_a_MHz": {"HSE06": -0.34, "DD-PBE0": -0.29, "r²SCAN": -2.19, "PBEsol": -1.53}, "core's_part_of_a_in_HSE06_MHz": 1.04, "axial_b_MHz": {"HSE06": -1.72, "DD-PBE0": -1.57, "r²SCAN": -4.94, "PBEsol": -8.39}, "principal_values_in_HSE06_MHz": [-3.78, 1.46, 1.32], "axis_of_b_in_HSE06": "-0.25 0.96 -0.16", "quadrupole_coupling_eQVzz/h_MHz": {"HSE06": -19.7, "DD-PBE0": -19.8, "r²SCAN": -19.3, "PBEsol": -18.2}, "η_in_HSE06": 0.42}, {"nucleus": "¹⁷O", "count": 1, "place_Å": "-0.49 -2.50 0.00", "from_the_nearest_atom_with_the_most_spin_Å": 1.31, "neighbours": "1 O at 1.31 Å and 2 Ga at 2.03 to 2.08 Å", "spin_on_each_atom": {"HSE06": 0.396, "DD-PBE0": 0.397, "r²SCAN": 0.376, "PBEsol": 0.353}, "spin_in_its_sphere_in_HSE06": {"s": 0.007, "p": 0.334}, "isotropic_a_MHz": {"HSE06": -42.5, "DD-PBE0": -43.5, "r²SCAN": -57.0, "PBEsol": -20.4}, "core's_part_of_a_in_HSE06_MHz": 59.9, "axial_b_MHz": {"HSE06": -73.1, "DD-PBE0": -73.4, "r²SCAN": -68.9, "PBEsol": -62.3}, "principal_values_in_HSE06_MHz": [-189, 32.7, 28.4], "axis_of_b_in_HSE06": "0.98 -0.18 0.05", "quadrupole_coupling_eQVzz/h_MHz": {"HSE06": -13.1, "DD-PBE0": -13.1, "r²SCAN": -13.2, "PBEsol": -12.6}, "η_in_HSE06": 0.6}, {"nucleus": "⁶⁹Ga", "count": 1, "place_Å": "-0.97 -0.40 1.88", "from_the_nearest_atom_with_the_most_spin_Å": 2.02, "neighbours": "6 O at 1.91 to 2.04 Å", "spin_on_each_atom": {"HSE06": -0.001, "DD-PBE0": -0.001, "r²SCAN": -0.002, "PBEsol": 0.001}, "spin_in_its_sphere_in_HSE06": {"s": -0.002, "p": -0.002, "d": 0.002}, "isotropic_a_MHz": {"HSE06": -31.8, "DD-PBE0": -30.8, "r²SCAN": -49.1, "PBEsol": -44.5}, "axial_b_MHz": {"HSE06": 1.61, "DD-PBE0": 1.59, "r²SCAN": 1.76, "PBEsol": 2.21}, "principal_values_in_HSE06_MHz": [-33.7, -33.1, -28.6], "axis_of_b_in_HSE06": "-0.14 0.69 0.71", "quadrupole_coupling_eQVzz/h_MHz": {"HSE06": 13.4, "DD-PBE0": 13.6, "r²SCAN": 12.1, "PBEsol": 11.0}, "η_in_HSE06": 0.67}, {"nucleus": "⁶⁹Ga", "count": 1, "place_Å": "-0.89 -3.70 1.64", "from_the_nearest_atom_with_the_most_spin_Å": 2.94, "neighbours": "6 O at 1.92 to 2.08 Å", "spin_on_each_atom": {"HSE06": -0.002, "DD-PBE0": -0.002, "r²SCAN": -0.003, "PBEsol": -0.002}, "spin_in_its_sphere_in_HSE06": {"s": -0.001, "p": -0.002}, "isotropic_a_MHz": {"HSE06": -18.2, "DD-PBE0": -17.9, "r²SCAN": -22.8, "PBEsol": -20.9}, "axial_b_MHz": {"HSE06": 0.1, "DD-PBE0": 0.1, "r²SCAN": 0.17, "PBEsol": 0.02}, "principal_values_in_HSE06_MHz": [-18.3, -18.2, -18.0], "axis_of_b_in_HSE06": "-0.62 0.27 0.73", "quadrupole_coupling_eQVzz/h_MHz": {"HSE06": -12.8, "DD-PBE0": -12.9, "r²SCAN": -12.1, "PBEsol": -11.6}, "η_in_HSE06": 0.69}, {"nucleus": "⁶⁹Ga", "count": 1, "place_Å": "-1.11 -2.09 -1.90", "from_the_nearest_atom_with_the_most_spin_Å": 2.41, "neighbours": "4 O at 1.79 to 2.03 Å", "spin_on_each_atom": {"HSE06": -0.002, "DD-PBE0": -0.002, "r²SCAN": -0.002, "PBEsol": -0.001}, "spin_in_its_sphere_in_HSE06": {"s": -0.001, "p": -0.002}, "isotropic_a_MHz": {"HSE06": -8.66, "DD-PBE0": -8.46, "r²SCAN": -10.2, "PBEsol": -9.07}, "axial_b_MHz": {"HSE06": 1.19, "DD-PBE0": 1.18, "r²SCAN": 1.13, "PBEsol": 1.22}, "principal_values_in_HSE06_MHz": [-10.2, -9.47, -6.28], "axis_of_b_in_HSE06": "0.04 0.30 0.95", "quadrupole_coupling_eQVzz/h_MHz": {"HSE06": 72.5, "DD-PBE0": 72.9, "r²SCAN": 69.4, "PBEsol": 67.5}, "η_in_HSE06": 0.2}, {"nucleus": "¹⁷O", "count": 1, "place_Å": "2.08 -0.52 -0.94", "from_the_nearest_atom_with_the_most_spin_Å": 2.69, "neighbours": "3 Ga at 1.84 to 1.94 Å", "spin_on_each_atom": {"HSE06": 0.013, "DD-PBE0": 0.013, "r²SCAN": 0.018, "PBEsol": 0.018}, "spin_in_its_sphere_in_HSE06": {"p": 0.012}, "isotropic_a_MHz": {"HSE06": -2.7, "DD-PBE0": -2.79, "r²SCAN": -2.72, "PBEsol": -0.64}, "core's_part_of_a_in_HSE06_MHz": 2.04, "axial_b_MHz": {"HSE06": -2.84, "DD-PBE0": -2.77, "r²SCAN": -3.49, "PBEsol": -3.28}, "principal_values_in_HSE06_MHz": [-8.37, 0.23, 0.05], "axis_of_b_in_HSE06": "0.82 0.30 -0.48", "quadrupole_coupling_eQVzz/h_MHz": {"HSE06": 6.22, "DD-PBE0": 6.22, "r²SCAN": 6.05, "PBEsol": 6.14}, "η_in_HSE06": 0.37}, {"nucleus": "¹⁷O", "count": 1, "place_Å": "-0.89 1.11 0.66", "from_the_nearest_atom_with_the_most_spin_Å": 2.46, "neighbours": "1 O at 1.43 Å and 2 Ga at 1.89 to 1.94 Å", "spin_on_each_atom": {"HSE06": 0.013, "DD-PBE0": 0.012, "r²SCAN": 0.027, "PBEsol": 0.039}, "spin_in_its_sphere_in_HSE06": {"p": 0.012}, "isotropic_a_MHz": {"HSE06": -2.46, "DD-PBE0": -2.46, "r²SCAN": -4.31, "PBEsol": -2.36}, "core's_part_of_a_in_HSE06_MHz": 2.16, "axial_b_MHz": {"HSE06": -2.95, "DD-PBE0": -2.79, "r²SCAN": -5.58, "PBEsol": -7.58}, "principal_values_in_HSE06_MHz": [-8.35, 0.57, 0.41], "axis_of_b_in_HSE06": "-0.02 1.00 -0.06", "quadrupole_coupling_eQVzz/h_MHz": {"HSE06": -15.4, "DD-PBE0": -15.5, "r²SCAN": -15.3, "PBEsol": -14.7}, "η_in_HSE06": 0.33}], "agreement_between_methods": {"about": "Each is against HSE06. The overlap is 1 − Σ|s − s′|/Σ(|s| + |s′|) over all atoms, and is 1 where their spins are the same. The counts and the mean are over the shells above that have a principal value of 5 MHz or more in HSE06, and the mean is of the changes' sizes, in the principal value whose axis lies nearest to that of HSE06's largest. DD-PBE0 has nearly HSE06's share of exact exchange in this host, so their agreement is little test.", "DD-PBE0": {"overlap_of_the_atoms'_spins": 1.0, "shells_with_the_same_sign_of_a": "7 of 7", "same_strongest_shell": true, "mean_change_in_the_largest_principal_value_percent": 2}, "r²SCAN": {"overlap_of_the_atoms'_spins": 0.94, "shells_with_the_same_sign_of_a": "7 of 7", "same_strongest_shell": true, "mean_change_in_the_largest_principal_value_percent": 29}, "PBEsol": {"overlap_of_the_atoms'_spins": 0.87, "shells_with_the_same_sign_of_a": "7 of 7", "same_strongest_shell": true, "mean_change_in_the_largest_principal_value_percent": 33}}, "host_crystal": {"space_group": "C2/m", "primitive_cell_Å": ["0.0000 3.0398 0.0000", "-1.3888 0.0000 5.6410", "6.1283 -1.5199 0.0022"], "supercell_matrix": [[-2, -2, -1], [-4, 1, 0], [1, -1, -2]], "nearest_image_Å": 12.6}, "run_times": ["a rough start in PBEsol or PBEsol+U, an HSE06 relaxation, and the couplings in HSE06 and then in the three other methods, in VASP (172 atoms): 16,851 s on 32 vCPUs (AMD EPYC)."]}